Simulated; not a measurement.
{"formula": "VMn6Ge", "space_group": "P4/mmm", "property": "relaxed structure and formation energy", "method": {"name": "r²SCAN", "program": "dft", "known_error": "On magnetic metals in our tests, it missed measured formation enthalpies by 0.08 eV per atom and volumes by 2% on average. Its competing phases and elements may have used any of our builds. Put on one zero, their energies agreed within 0.13 meV per atom in nine of ten, but about one magnetic run in fifty ended in another state."}, "notes": ["A learned potential took the relaxation's first steps, and DFT finished it. No distortion of lower symmetry was looked for, except any that an order of spins or orbitals brings, so the crystal may be unstable against one.", "The hull is built from a list of measured and predicted phases of these elements, in the same method. Most of those were relaxed by a learned potential and then loosely by DFT, which in a few left the potential's cell as it was.", "In our tests the cohesive energies of 22 transition metals missed by 0.4 eV per atom on average, and a compound carries its elements' errors in proportion.", "The states at the Fermi level are averaged over about 0.1 eV.", "A label such as Mn1 counts that element's sites, in the structure's order.", "The formation energy is relative to bcc V, antiferromagnetic δ-Mn (lower in r²SCAN than its usual form) and diamond Ge.", "Our list of phases has no other structure of this formula, so none was compared.", "r²SCAN can give a metal moments that are too large, or that the real one lacks, and can choose the wrong order.", "r²SCAN's large moments on Mn made several metals' volumes over 5% too large in our tests."], "values": {"formation_energy_eV_per_atom": -0.106, "energy_above_hull_meV_per_atom": 36, "cohesive_energy_eV_per_atom": 3.6, "band_gap_eV": 0.0, "states_at_fermi_level_per_eV_per_atom": 0.72, "unenhanced_sommerfeld_coefficient_mJ_per_K2_per_mol_of_atoms": 1.69, "density_g_per_cm3": 6.53, "volume_Å3_per_atom": 14.42, "magnetic_order": "ferrimagnetic", "kind_of_order_is_decided_in_this_method": true, "net_moment_μB_per_formula_unit": 4.08, "dimensions_of_bonding": 3, "is_polar": false, "nearest_neighbours_Å": {"Mn–Mn": 2.63, "V–Mn": 2.63, "Mn–Ge": 2.68}, "neighbours": {"V": "14 Mn (8 at 2.63, 4 at 3.03 and 2 at 3.13 Å)", "Mn1": "8 Mn at 2.68 Å, 4 Ge at 3.03 Å and 2 V at 3.13 Å", "Mn2": "8 Mn at 2.63 Å, 4 V at 3.03 Å and 2 Ge at 3.13 Å", "Mn3": "2 V at 2.63 Å, 9 Mn (4 at 2.63 to 2.68 and 5 at 3.03 to 3.04 Å) and 2 Ge at 2.68 Å", "Ge": "14 Mn (8 at 2.68, 4 at 3.03 and 2 at 3.13 Å)"}, "lowest_mixture_of_other_formulas": [{"formula": "Mn4Ge", "space_group": "I4/m", "share_of_atoms": 0.625, "formation_energy_eV_per_atom": -0.132, "structure_is_from": "our own calculations"}, {"formula": "VMn2", "space_group": "I4/mmm", "share_of_atoms": 0.375, "formation_energy_eV_per_atom": -0.161, "structure_is_by_analogy": true}], "energy_above_that_mixture_meV_per_atom": 36}, "structure": {"cell": {"a": 4.289, "c": 6.269}, "sites": [["V", "1a", 0, 0, 0], ["Mn", "1b", 0, 0, 0.5], ["Mn", "1c", 0.5, 0.5, 0], ["Mn", "4i", 0, 0.5, 0.2425], ["Ge", "1d", 0.5, 0.5, 0.5]], "relaxed_in": "r²SCAN", "before_relaxation": {"source": "a calculated one from the Open Quantum Materials Database", "space_group": "P4/mmm", "cell": {"a": 4.026, "c": 5.733}, "sites": [["V", "1a", 0, 0, 0], ["Mn", "1b", 0, 0, 0.5], ["Mn", "1c", 0.5, 0.5, 0], ["Mn", "4i", 0, 0.5, 0.2429], ["Ge", "1d", 0.5, 0.5, 0.5]]}}, "run_times": {"relaxation_and_ground_state": ["The learned potential PET-OMat, first guess at the structure, which DFT may not use (8 atoms): 7 s on 4 vCPUs (AMD EPYC).", "r²SCAN single point, 4 runs (8 atoms, spin-polarised): from 37 s (392 k-points, light settings) to 2.5 min (490 k-points, light settings) on 4 vCPUs (AMD EPYC), summing to 5.7 min.", "r²SCAN relaxation, 8 runs (spin-polarised): from 11 s (8 atoms, 360 k-points, 4 steps) to 45 s (16 atoms, 196 k-points, 10 steps) on 16 vCPUs (AMD EPYC), summing to 2.9 min.", "r²SCAN single point, 48 runs (8 atoms, spin-polarised): from 12 s to 2.0 min (both of those: 567 k-points, light settings) on 4 vCPUs (AMD EPYC), summing to 21 min.", "r²SCAN single point, 7 runs (16 atoms, spin-polarised, light settings): from 11 s (250 k-points) to 30 s (256 k-points) on 16 vCPUs (AMD EPYC), summing to 2.1 min.", "r²SCAN single point with band energies (8 atoms, 720 k-points, bands at 186 k-points, spin-polarised): 14 s on 16 vCPUs (AMD EPYC).", "Together these used 3.1 vCPU-hours."]}}